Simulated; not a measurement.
{"fragment": "SiH3CH3", "formula": "SiCH6", "covered_by": "dmap*, 3 in the cell, or 1.9 a nm²", "abbreviations": {"dmap": "1-dimethylamino-2-propoxide, C5H12NO"}, "face": "NiSi(111)", "about": "Part of a network of reactions for the thermal atomic layer deposition of NiSi on itself. The slab was cut from the crystal at rev-vdW-DF2's lattice (a = 5.156, b = 3.364, c = 5.600 Å), and is 8.2 Å thick, with its lowest 57% of atoms held and Ni and Si outermost. In rev-vdW-DF2 it had the lowest surface energy, by only 1 to 3%, of 39 endings of 9 low-index faces that aren't polar, each in its smallest cell, at chemical potentials midway between those of the film's equilibria with its two neighbouring solids. In rev-vdW-DF2's tests of this slab with Cl, CO and an adatom, a finer k-mesh than the energies' moved an energy of adsorption by up to 0.01 eV (0.8%), a wider cell (where the site was the same) by 0.009 eV (0.7%), and more held layers by 0.03 eV (2.3%), where the percentages are of those energies' mean size.", "method": "Plane-wave PAW DFT in our DFT code. rev-vdW-DF2 made the structures and vibrations, from starts that learned potentials proposed, and r²SCAN+rVV10, optB88-vdW and RPBE are single points on those structures. optB88-vdW is close kin to rev-vdW-DF2, so their agreement shows little. RPBE has no dispersion, so it binds large fragments too weakly, to the slab and to each other. A star marks what is adsorbed. Energies are electronic, with no zero-point energy unless they say so. PET-MAD ran with D3 dispersion. The slab is Ni56Si64, with its lowest 68 atoms held, in a cell of 1.54 nm² by 27.5 Å, with a dipole correction. Its k-mesh is 2×2 shifted for structures and 3×3 shifted for energies, which are extrapolated from a Gaussian smearing of 0.2 eV. Each energy had a search for lower electronic states. rev-vdW-DF2's also tested for a magnet, and the other methods have spin only where it found one. In a bond or a structure the slab's atoms are marked (s) and the layer's (l), and z is from the slab's highest atom under the layer alone. Atoms count as bonded within 1.22 times the sum of their covalent radii plus 0.1 Å, and hollows of different stacking aren't told apart. Wavenumbers are with the slab held still, so by the reduced mass the stretch of a bond to one of its atoms is too low, by up to about half where that atom is much the lighter. The layer is held still too, so the stretch of a heavy atom's bond to one of its light atoms can be several times too low. The layer's copies are spectators, and whatever the equation names is added to them. Every structure has that same count, which stay whole on the slab but are arranged anew, and its energy is taken against the layer alone, as its own search arranged it, which needn't be the lowest way. What is added can squeeze the spectators into the rest of a small cell, which can cost more than on a wide face at this coverage. Only a metal atom that is added, bare or in a complex, may bond to spectators, and not if one of its ligands is their like. Any other bond to one counts as another species, and so as another step. Whether such a layer would form, or last at a process's temperature, isn't tested here.", "the_layer_alone_in_rev-vdW-DF2": {"copies_by_their_bonds": {"N to 1 Si; O to 1 Si": 3}}, "known_errors": ["Against 9 binding energies of H, O and small molecules on Ru, Rh and Ir, derived from measurements, the mean absolute error was 0.33 eV (29% of the mean size) in rev-vdW-DF2, 0.49 (43%) in r²SCAN+rVV10, 0.33 (29%) in optB88-vdW and 0.29 (25%) in RPBE. In rev-vdW-DF2, all of them were too strong. RPBE's error is mostly that of NH₃ and two alkanes, which it binds too weakly or not at all. In rev-vdW-DF2, 7 differences between them of over 0.2 eV (0.61 on average) were 25% off, and 100% had the right sign. So rev-vdW-DF2 missed our pass mark (0.2 eV and 25%, with differences under 50% off and 85% right in sign). Trends between faces are barely tested. No measured case had a halogen, a precursor or a large ligand, or was on Mo or a compound.", "That check is of clean faces. Among spectators only two values were checked, water's binding among O on Ru and CO's barrier to burning among O on Rh (with 0.44 of a layer, against the measured 0.5), and the mean absolute error was 0.18 eV (20% of the mean size) in rev-vdW-DF2, 0.33 (37%) in r²SCAN+rVV10, 0.18 (21%) in optB88-vdW and 0.27 (30%) in RPBE. These are too few for a pass.", "A lower arrangement may exist. A fragment that is no step's reactant has seldom had such a start.", "Of 161 random states and tops on covered faces, a search twice as long from another seed found one lower by over 0.1 eV for 29 (18%), by 1.12 eV at most, and only a higher one for 25. It found one for 1 of the 2 that had none.", "In 14 random cases with no spin in the narrower cells, VASP's r²SCAN+rVV10 gave the saddles' heights over their two ends within 0.008 eV of this program's on average (1.0% of their mean size), and 0.04 eV at worst."], "search": "The learned potential PET-MAD relaxed 56 starts, and then 48 changes to the lowest. The starts brought the free molecule down onto the layer or into a hole in it, or took its poses from the clean face, so a lower form may lie behind a barrier. Another learned potential relaxed the lowest again. DFT relaxed 4 of the proposed structures.", "reaction": "SiH3CH3(g) → SiH3CH3*", "its_energy_eV": {"covered": {"rev-vdW-DF2": -0.3, "optB88-vdW": -0.46, "signs": "differ, but only by RPBE's"}, "clean": {"rev-vdW-DF2": -0.38, "r²SCAN+rVV10": -0.42, "optB88-vdW": -0.42, "RPBE": 0.15}}, "rise_from_the_clean_face_eV": {"rev-vdW-DF2": 0.08, "optB88-vdW": -0.05, "signs": "differ"}, "in_rev-vdW-DF2": {"bonded": "it lies clear of the slab", "bonded_on_the_clean_face": "no bond to the slab", "bonds_to_the_slab_Å": "none, and the nearest contact is 3.04 Å", "own_bonds_Å": {"C1–H2": 1.1, "C1–H3": 1.1, "C1–H4": 1.1, "C1–Si5": 1.87, "Si5–H6": 1.5, "Si5–H7": 1.5, "Si5–H8": 1.5}, "bader_charge_e": -0.03, "bader_charges_e": {"C1": -0.76, "H2": 0.04, "H3": 0.03, "H4": 0.01, "Si5": 2.66, "H6": -0.67, "H7": -0.67, "H8": -0.67}, "work_function_eV": {"the_layer_alone": 2.56, "with_it": 2.96}, "wavenumbers_cm-1": "48 54 61 77 108 139 211 511 528 694 846 852 917 932 934 1245 1397 1404 2120 2140 2143 2930 2999 3014", "to_the_nearest_spectators_Å": ["H4–H(l) 2.46", "Si5–H(l) 3.12", "Si5–H(l) 3.43"], "structure_Å": "C1 0.00 0.00 2.99; H2 -0.32 -0.93 2.48; H3 0.59 0.58 2.26; H4 -0.90 0.59 3.21; Si5 0.98 -0.38 4.53; H6 1.95 -1.49 4.31; H7 0.10 -0.78 5.67; H8 1.78 0.81 4.98; H(l) -0.29 2.95 3.53; H(l) -0.71 -2.98 4.17; H(l) 3.35 0.09 2.10"}, "notes": ["Some of the clean face's values are from a cell of another width."], "doubts": ["Some of these results are doubtful; see the notes after them."], "notes_on_the_results": {"doubts": ["In rev-vdW-DF2 1 of 4 starts of SiH3CH3* didn't stay as they were. The lowest of those became SiH2CH3* + H*, 0.12 eV below the given state, which may be short-lived."]}, "run_times": ["a search for a fragment's layers with the learned potential PET-MAD (272 atoms): 9,160 s on 16 vCPUs (AMD EPYC).", "anneals by molecular dynamics, and relaxations with a learned potential, and not DFT (177 atoms): 153 s on one shared H100.", "relaxations with a learned potential, and not DFT, 2 runs (177 to 185 atoms): 2 s each on one shared H100.", "rev-vdW-DF2 relaxation of a slab in our DFT code, 8 runs (177 to 185 atoms): 172 to 1,210 s each on 16 vCPUs (AMD EPYC, Intel Xeon).", "rev-vdW-DF2 single point on a slab in our DFT code, with a search for lower electronic states, 7 runs (177 to 185 atoms): 55 to 1,631 s each on 16 vCPUs (AMD EPYC, Intel Xeon).", "a search for a fragment's poses with the learned potential PET-MAD (128 atoms): 429 s on 16 vCPUs (Intel Xeon).", "a search for a fragment's poses among spectators with the learned potential PET-MAD (185 atoms): 1,773 s on 16 vCPUs (AMD EPYC).", "r²SCAN+rVV10 single point on a slab in our DFT code, with a search for lower electronic states, 4 runs (177 to 185 atoms): 300 to 1,168 s each on 16 vCPUs (AMD EPYC, Intel Xeon).", "optB88-vdW single point on a slab in our DFT code, with a search for lower electronic states, 4 runs (177 to 185 atoms): 128 to 256 s each on 16 vCPUs (Intel Xeon).", "RPBE single point on a slab in our DFT code, with a search for lower electronic states, 4 runs (177 to 185 atoms): 96 to 212 s each on 16 vCPUs (AMD EPYC, Intel Xeon).", "rev-vdW-DF2 force constants of an adsorbate by finite differences in our DFT code, 2 runs (185 atoms): 765 to 2,104 s each on 16 vCPUs (AMD EPYC, Intel Xeon).", "rev-vdW-DF2 relaxation with a molecule's height held in our DFT code, with the learned potential PET-MAD choosing the steps, 2 runs (185 atoms): 344 to 602 s each on 16 vCPUs (Intel Xeon)."]}